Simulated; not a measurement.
{"formula": "Sr6TiO8", "space_group": "Fm-3m", "property": "point defect", "of": {"defect": "interstitial H"}, "method": {"name": "HSE06 supercell at one k-point, with the atoms held where r²SCAN left them after a search in PBEsol, and corrected for its size", "program": "VASP 6.6.1, with our DFT code for the band gap and the permittivities, and pydefect 0.10.1 for the correction", "known_error": "Hydrogen's levels were 0.09 eV from measured ones on average in eight semiconductors, though in wide gaps it came out deep where a shallow state is also seen."}, "notes": ["Charges from +1 to −1 were calculated, in a supercell of 60 atoms whose images lie 10.0 Å apart. There, at one mean-value k-point, away from Γ, VASP relaxed twelve defect structures with PBEsol, and then, with r²SCAN, the best at each charge that the defect held. A relaxation stops, often at its first step in the second functional, once it is predicted to gain under 4 meV more in the first or 8 meV in the second, and that gain is counted. One that runs out of steps may have up to 50 meV left. The size correction (after Kumagai and Oba) uses a static permittivity of 21.", "Only its likeliest places were calculated, so a lower one may have been missed. Only the nearest neighbours are listed, so longer bonds may be left out.", "In such a compound of Ti, HSE06's gap may be too wide as well as too narrow, and the levels' depths err with it.", "The remaining notes are on the crystal's structure and ground state.", "In a wide-gap oxide of Ti, V, Nb, Ta, Mo or W, the gap in r²SCAN is typically 0 to 15% below the measured edge of absorption, by our tests."], "structure": {"cell": {"a": 10.024}, "sites": [["Sr", "24d", 0, 0.25, 0.25], ["Ti", "4a", 0, 0, 0], ["O", "8c", 0.25, 0.25, 0.25], ["O", "24e", 0.203, 0, 0]], "relaxed_in": "r²SCAN", "starting_structure": "a guess, made by putting other elements into a structure that a learned potential had relaxed, and scaling its cell"}, "values": {"host_band_gap_eV": 4.75, "stable_charges": [1, -1], "transition_levels": [{"charges": "+1/-1", "above_valence_band_eV": 3.66, "below_conduction_band_eV": 1.09}]}, "ground_state": {"method": "r²SCAN", "program": "our DFT code", "energy_above_hull_meV_per_atom": 74, "magnetic_order": "none"}, "notes_on_the_results": {"notes": ["VASP then ran HSE06 on four of the defect's structures and on the perfect cell, with the atoms held. Those are the states that were stable in r²SCAN or might become so, and the hybrid hasn't tested any other charge. The valence-band top is the perfect cell's highest level, moved by r²SCAN's step from its k-point to the true top, and the gap of 4.7 eV is HSE06's by our DFT code.", "As the Fermi level rises through the gap, the defect's charge goes from +1 to −1. (+1/−1) lies 3.66 eV above the valence-band top and 1.09 eV below the conduction-band bottom. It takes more than one electron at once (negative U), and there the charge 0 lies 0.38 eV higher.", "Counting from the valence-band top, the study from r²SCAN's energies, in the same gap, has (+1/−1) at 3.54 eV.", "At a charge of +1, it has 1 O at 0.96 Å, and one O atom has moved 1.1 Å towards it. At a charge of −1, it has 3 Sr at 2.45 Å and 3 O at 2.65 Å."]}, "run_times": {"this_property": ["Our DFT code, r²SCAN single point (15 atoms, 4×4×4 k-mesh): 6 s on 4 vCPUs (AMD EPYC).", "Our DFT code, HSE06 single point with band energies (15 atoms, 3×3×3 k-mesh, bands at 1 k-point): 20 s on 16 vCPUs (AMD EPYC).", "Our DFT code, r²SCAN single point with band energies (15 atoms, 4×4×4 k-mesh, bands at 4 k-points): 7 s on 4 vCPUs (AMD EPYC).", "Our DFT code, r²SCAN DFPT Γ-point phonons, permittivity and Born charges with their ground state (15 atoms, 4×4×4 k-mesh, further k-points of its own for the field's response): 46 s on 16 vCPUs (AMD EPYC).", "pydefect, finite-size charge corrections, 18 runs: 2 to 3 s each on 4 vCPUs (AMD EPYC), summing to 44 s.", "Its runs, timed or not, include those on the perfect crystal, and the semilocal search for the defect's structures."]}}